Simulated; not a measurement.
{"property": "capture of carriers at a defect's level", "host": "β-Si₃N₄", "formula": "Si3N4", "space_group": "P6_3/m", "defect": "an interstitial Fe", "symbol": "Fe_i", "level": "(-2/-3)", "series": ["Capture at the levels of Fe_i in β-Si₃N₄", "Capture at the (-2/-3) level of Fe_i in β-Si₃N₄, alone and with a neighbouring defect", "Capture at the (-2/-3) level of interstitials in β-Si₃N₄", "Capture at the (-2/-3) level of interstitial Fe, in several hosts"], "method": "Every value is calculated by DFT, and not measured, in our plane-wave PAW DFT code. Each is under its method's name: the screened hybrid HSE06; DD-r²SCAN, which is r²SCAN with a share of 1/ε∞ = 0.248 of unscreened exact exchange; the middle-range hybrid HISS; or plain r²SCAN, whose gap is too narrow. The cell has 168 sites, on r²SCAN's lattice, with one mean-value k-point and smooth cutoffs centred on 480 eV (HSE06 and HISS) and 510 eV (DD-r²SCAN and r²SCAN). Each charge's start came from a search of many sites, shapes and spins in r²SCAN and HSE06. HSE06 relaxed those starts. To find two states that a downhill path joins, one charge's structure is then given the other charge and relaxed. Each method relaxed both states at those spins, and followed each along the line through the minima, with closed shells kept unpolarised. Lower electronic states were searched for at both minima's structures, and not at the other points. The points take a looser SCF tolerance than the default, which moved a test's energy by under 0.2 meV. Where the carrier leaves its orbital on the defect, the difference of the two curves is extended as a straight line. Levels have Kumagai and Oba's correction (Phys. Rev. B 89, 195205), and count from that method's own band edges. The ions beyond the cell are added, as a second vibration that a point charge displaces, to the relaxation energies, Huang–Rhys factors, light, barriers and cross-sections. Cross-sections follow Alkauskas, Yan and Van de Walle (Phys. Rev. B 90, 075202), on each method's anharmonic curves. All take HSE06's electron–phonon coupling with the bands within 26 meV of the edge, uncorrected for the cell's charge, and a point charge's Sommerfeld factor at HSE06's harmonic mean mass. That analysis is by our own code. There is no spin–orbit coupling, dispersion term, vibrational entropy or narrowing of the gap by vibrations.", "lab_check": {"result": "This kind missed most of the marks that were set before it was compared with measurements. Only its levels passed. The figures are HSE06's, mostly for Si, Ge and GaN, and no gate oxide or silicon nitride was checked.", "levels": "Passed in HSE06 and DD-r²SCAN, and missed in the other two. 55 of 57 were found, and missed by 0.13 eV on average (10% of the gap), and by up to 0.67. DD-r²SCAN's missed by 0.13, HISS's by 0.18 and r²SCAN's by 0.28. Differences within a host missed by 0.14 eV, which is 90% of their mean size, though those over 0.2 eV had the right sign in 93% of pairs. The only three in oxides (Ga₂O₃ and ZnO) were all about 0.4 eV too shallow (34 to 71% of their depth). HSE06's gaps of GaN and AlN are 8% too narrow, and the other hybrids' 5 to 16% too wide. Oxides' gaps may be further off.", "relaxation_energies": "Missed. 20 were too large by 0.17 eV on average (53% of the measured mean), as an offset and not a factor, and the other hybrids' were larger still. In GaN about 0.07 eV of that comes from how the measured ones are defined. Changes within a host were good to 28%, and those over 0.1 eV had the right sign in 96% of pairs. Ten phonon energies were 37% too low, largely as they leave out the ions beyond the cell.", "light": "Missed. All 16 energies were too low, by 0.45 eV on average (17%; DD-r²SCAN's missed by 12% and HISS's by 11%) and by up to 1.3 in ZnO, though changes over 0.2 eV within a host all had the right sign. Ten widths in GaN were within 11% on average, but their order was unreliable.", "cross_sections": "Missed badly. 30 of 44 got a value. The 16 that release under three times their relaxation energy were off by a median factor of 10, and by up to 10⁵. The other 14 were off by a median factor of about 6,000, and by up to 10¹⁰ or more, nearly all too low, as were all 7 at attractive centres.", "barriers": "Missed. The cross-sections' own had a value for only 11, which missed by 0.02 eV on average, or as much as their size. Of the 16 classical barriers on the curves, 8 were under 0.1 eV, and the rest were 0.12 to 2.3 eV. So a high barrier or a small cross-section here doesn't show that the real capture is slow."}, "known_error": "A random sample, of 69 levels of 25 defects, was repeated in HSE06 in a cell about twice as large, at one k-point. In gaps over 2 eV the levels moved by 0.3% of the gap on average, the relaxation energies by 1.5% of their mean and the barriers by 5% of theirs. In narrower gaps those were 1.3%, 7% and 27%, the last mostly in a few cases. Cross-sections typically moved under twofold, but at worst by over 10⁵ (in Ge). By the later, fuller set of those repeats, about one in nine distances between the minima, and one in seven Huang–Rhys factors, moved by 10% or more. Searching 26 crossings in all coordinates changed their barriers by about 20% of their mean, and lowered 5 by over 0.1 eV. In a small cell, VASP's HSE06 repeated 172 sums of the two relaxation energies to 0.3% of their mean in the wider gaps, and to 0.5% in the narrower. In one more it ended in another electronic state, and was 55% higher. A barrier that rests on an extended curve is rough. Searching 47 defects again, with three times the random moves, found a state that was over 0.1 eV lower at 5 of their 154 stable charges (3%), all in oxides.", "definitions": "Q is the mass-weighted distance along the straight line from the higher charge's minimum (x = 0) to the lower's (x = 1). A charge's relaxation energy is its energy at the other's structure above its own minimum. Its phonon energy is from the cell's curvature along Q about that minimum, and its Huang–Rhys factor counts the phonons in its relaxation. A barrier on the curves is the least classical energy at which the two states meet, with the carrier at its band's edge. Tunnelling or a crossing off the line can make a real activation energy far lower, and a repulsive centre's field adds to it. Marcus's is (released − λ)²/4λ, for the mean relaxation energy λ, where the two are within twofold. A capture is inverted if it releases more than the final charge's relaxation energy. Light's energies are vertical ones, between the level and that band's edge. They're given where they lie in the gap and both charges keep the carrier on the defect, and don't show that it glows. A width is at half height, for a Gaussian. It takes one vibration along the line for all those in the cell, and so is narrower than they would give wherever soft and stiff ones both take part. A cross-section is for direct capture by many phonons alone, into one final structure, and is the coefficient over √(3kT/m), with the density-of-states mass. It leaves out capture through excited or hydrogen-like states, other vibrations, Auger capture and light, so a real one can be far larger. The carrier is taken to be in its band, though many oxides trap holes by themselves. A host's atom between the sites, with an empty site beside it, has sometimes just swung aside by about 1 Å, with its bonds whole. A small v is a vacancy.", "notes_with_values_in_HSE06_unless_they_name_another_method": ["Some of these results are doubtful; see the notes after them."], "band_gap_eV": {"HSE06": 5.77, "DD-r²SCAN": 6.95, "HISS": 6.62, "r²SCAN": 4.99}, "level_above_valence_band_eV": {"HSE06": 5.66, "DD-r²SCAN": 6.38, "HISS": 6.36, "r²SCAN": 4.85}, "distance_between_the_minima_u½Å": {"HSE06": 2.38, "DD-r²SCAN": 2.68, "HISS": 2.59, "r²SCAN": 2.56}, "longest_move_of_an_atom_Å": {"HSE06": 0.25, "DD-r²SCAN": 0.26, "HISS": 0.26, "r²SCAN": 0.28}, "part_of_each_relaxation_energy_from_ions_beyond_the_cell_eV": 0.21, "states": [{"charge": -2, "net_spin_μB": 2, "structure_in_HSE06": "One Fe lies between the sites, with 4 Si at 2.29 to 2.42 Å and 4 N at 2.36 to 2.78 Å. Of the host's other atoms, these have drawn together: N–Si from 3.11 to 1.88 Å.", "relaxation_energy_eV": {"HSE06": 0.94, "DD-r²SCAN": 0.91, "HISS": 0.91, "r²SCAN": 1.0}, "phonon_energy_meV": {"HSE06": 35, "DD-r²SCAN": 31, "HISS": 32, "r²SCAN": 34}, "Huang_Rhys_factor": {"HSE06": 22.0, "DD-r²SCAN": 24.0, "HISS": 23.0, "r²SCAN": 25.0}}, {"charge": -3, "net_spin_μB": 1, "structure_in_HSE06": "One Fe lies between the sites, with 4 Si at 2.24 to 2.35 Å and 4 N at 2.44 to 2.81 Å. Of the host's other atoms, these have drawn together: N–Si from 3.11 to 1.85 Å.", "relaxation_energy_eV": {"HSE06": 0.87, "DD-r²SCAN": 0.82, "HISS": 0.82, "r²SCAN": 0.9}, "phonon_energy_meV": {"HSE06": 37, "DD-r²SCAN": 32, "HISS": 32, "r²SCAN": 37}, "Huang_Rhys_factor": {"HSE06": 19.0, "DD-r²SCAN": 21.0, "HISS": 21.0, "r²SCAN": 20.0}}], "electron_capture": {"reaction": "Fe_i(-2) + e⁻ → Fe_i(-3)", "centre": "repulsive", "energy_released_eV": {"HSE06": 0.1, "DD-r²SCAN": 0.57, "HISS": 0.26, "r²SCAN": 0.14}, "barrier_rests_on_an_extended_curve_in": "DD-r²SCAN", "barrier_on_the_curves_eV": {"DD-r²SCAN": 0.04}, "Marcus's_barrier_eV": {"HSE06": 0.18, "DD-r²SCAN": 0.02, "HISS": 0.11, "r²SCAN": 0.17}, "absorbed_light_that_frees_the_carrier_eV": {"HSE06": 1.04, "DD-r²SCAN": 1.49, "HISS": 1.17, "r²SCAN": 1.14}, "doubts_on_the_cross_section": "A point charge overstates the repulsion of so heavy or weakly screened a carrier.", "direct_multiphonon_cross_section_at_300_K_cm²": {"HSE06": 2.3e-23, "DD-r²SCAN": 1.7e-20, "HISS": 5.5e-22, "r²SCAN": 2.3e-23}, "its_range_among_the_hybrids_in_decades": 2.9, "in_HSE06": {"coupling_eV_per_u½Å": 0.02, "coupling_taken_at": "Fe_i(-3)", "Sommerfeld_factor_at_300_K": 1.1e-05, "coefficient_at_300_K_cm³_per_s": 3.1e-16, "cross_section_cm²": {"150 K": "under 1e-24", "450 K": 6.3e-22}, "its_activation_energy_near_300_K_eV": 0.24}}, "hole_capture": {"reaction": "Fe_i(-3) + h⁺ → Fe_i(-2)", "centre": "attractive", "energy_released_eV": {"HSE06": 5.66, "DD-r²SCAN": 6.38, "HISS": 6.36, "r²SCAN": 4.85}, "barrier_rests_on_an_extended_curve_in": "HSE06, DD-r²SCAN, HISS and r²SCAN", "barrier_on_the_curves_eV": {"HSE06": "over 2.5", "DD-r²SCAN": "over 2.5", "HISS": "over 2.5", "r²SCAN": "over 2.5"}, "Marcus's_barrier_eV": {"HSE06": "over 2.5", "DD-r²SCAN": "over 2.5", "HISS": "over 2.5", "r²SCAN": "over 2.5"}, "emitted_light_eV": {"HSE06": 4.73, "DD-r²SCAN": 5.47, "HISS": 5.46, "r²SCAN": 3.85}, "its_width_at_0_K_eV": {"HSE06": 0.51, "DD-r²SCAN": 0.49, "HISS": 0.5, "r²SCAN": 0.51}, "doubts_on_the_cross_section": "In HSE06 the capture releases over three times its relaxation energy, where one vibration gives far too little, and other routes usually take over. An attractive centre often captures much faster through its hydrogen-like states.", "direct_multiphonon_cross_section_at_300_K_cm²": {"HSE06": "under 1e-24", "DD-r²SCAN": "under 1e-24", "HISS": "under 1e-24", "r²SCAN": "under 1e-24"}, "in_HSE06": {"coupling_eV_per_u½Å": 0.0082, "coupling_taken_at": "Fe_i(-3)", "Sommerfeld_factor_at_300_K": 62.0}}, "agreement_between_methods": {"the_level_lies": {"in the gap's upper half": "HSE06, DD-r²SCAN, HISS and r²SCAN"}, "the_lower_barrier_on_the_curves_is": {"the electron's": "HSE06, DD-r²SCAN, HISS and r²SCAN"}, "the_electron's_capture_is": {"not inverted": "HSE06, DD-r²SCAN, HISS and r²SCAN"}, "the_hole's_capture_is": {"inverted": "HSE06, DD-r²SCAN, HISS and r²SCAN"}, "range_of_λ_among_the_hybrids_as_percent_of_its_mean": 4}, "atoms_in_HSE06": {"orbital_that_takes_the_carrier": "By Löwdin's projections at x = 0.5 and one k-point, which can make like atoms differ, it has 89% on Fe1 (mostly d), and 0% on the half of the atoms that is furthest from the defect.", "bonds_and_near_distances_that_change_most_Å_from_-2_to_-3": ["N2–Fe1 2.365 → 2.803", "N1–Fe1 2.365 → 2.443", "Si3–Fe1 2.421 → 2.344", "Si1–N3 1.886 → 1.959", "Si1–N4 1.795 → 1.861", "Si2–N5 1.708 → 1.769"], "columns": "atom | place at x = 0, in Å from the defect's middle | move to x = 1, in Å | moments at x = 0 and 1, in μB | Bader charges likewise", "nearest_atoms": ["Fe1 | 0.00 0.00 0.00 | 0.04 -0.12 -0.15 | 2.32 1.79 | -0.20 -0.37", "Si1 | -1.81 0.56 1.28 | 0.14 0.04 -0.03 | -0.08 -0.14 | 2.69 2.37", "Si2 | 0.36 2.31 0.00 | -0.10 -0.11 0.04 | -0.01 -0.04 | 3.14 3.08", "N1 | -0.41 1.80 -1.47 | -0.03 0.04 -0.05 | 0.01 -0.02 | -2.34 -2.35", "N2 | -0.41 1.81 1.47 | -0.10 0.20 0.11 | 0.01 -0.05 | -2.34 -2.38", "Si3 | -1.57 -1.85 0.00 | 0.00 0.03 -0.02 | -0.05 -0.10 | 2.75 2.68", "N3 | -2.74 -0.47 0.00 | 0.00 0.01 0.00 | -0.08 -0.10 | -2.37 -2.37", "N4 | -3.17 1.71 1.46 | 0.03 -0.01 0.00 | 0.00 -0.01 | -2.38 -2.36", "N5 | 0.64 4.00 0.00 | -0.02 -0.06 0.00 | 0.00 0.00 | -2.41 -2.40"]}, "curves_in_HSE06": {"columns": "x | Q in u½Å | the cell's energy in eV above its own minimum, of Fe_i(-2) | of Fe_i(-3). Brackets mark a point that the curve leaves out, as one charge's electrons are changing their state there or before it, and a dash one that wasn't obtained.", "points": ["-1.47 | -3.49 | 2.665 | (3.891)", "-1.14 | -2.72 | 1.448 | (2.620)", "-0.80 | -1.90 | 0.636 | (1.703)", "-0.42 | -1.01 | 0.163 | (1.069)", "0.00 | 0.00 | 0.000 | (0.659)", "0.25 | 0.59 | 0.050 | 0.423", "0.50 | 1.19 | 0.192 | 0.204", "0.75 | 1.78 | 0.419 | 0.055", "1.00 | 2.38 | 0.729 | 0.000", "1.41 | 3.34 | 1.422 | 0.166", "1.76 | 4.20 | 2.260 | 0.616", "2.13 | 5.08 | (3.383) | 1.407", "2.52 | 6.00 | (4.863) | 2.601"]}, "host_crystal": {"primitive_cell_Å": ["0.0000 0.0000 -2.9061", "3.8027 -6.5865 0.0000", "-7.6055 0.0000 0.0000"], "supercell_matrix": [[0, 2, 1], [0, 1, -1], [-4, -1, 0]], "nearest_image_Å": 13.2, "means_over_directions_in_r²SCAN": {"optical_permittivity": 4.02, "static_permittivity": 7.75, "mean_longitudinal_optical_phonon_meV": 130}, "masses_of_one_band_and_valley_in_HSE06": {"electron": {"density_of_states": 0.71, "harmonic_mean": 0.47}, "hole": {"density_of_states": 1.0, "harmonic_mean": 0.96}}}, "notes_on_the_results": {"notes_with_values_in_HSE06_unless_they_name_another_method": ["The search for starts, in HSE06 or r²SCAN, met a state well under its own lowest Fe_i(-3), at this charge or another, in which the host had rearranged further or another defect had formed. That state wasn't taken as a start.", "Fe_i(-3) has opposed moments, and may be a broken-symmetry stand-in for its true spin state.", "In HSE06, DD-r²SCAN and HISS the carrier changes its orbital on the defect between the minima. The curves keep to one orbital, so barriers beyond that change are less sure."]}, "run_times": ["HSE06 relaxation and search for lower electronic states in our DFT code, 3 runs (169 atoms): 27 to 30 s each on one H100.", "HSE06 in our DFT code: both charges' relaxations, the points of both curves, and the searches for lower electronic states (169 atoms): 237 s on one H100.", "HSE06 relaxation of the perfect supercell, and band edges in the primitive cell, in our DFT code (168 atoms): 27 s on one H200.", "HSE06 electron–phonon couplings with the band edges in our DFT code (169 atoms): 168 s on one H100.", "DD-r²SCAN in our DFT code: both charges' relaxations, the points of both curves, and the searches for lower electronic states (169 atoms): 288 s on one H100.", "DD-r²SCAN relaxation of the perfect supercell, and band edges in the primitive cell, in our DFT code (168 atoms): 17 s on one H200.", "HISS in our DFT code: both charges' relaxations, the points of both curves, and the searches for lower electronic states (169 atoms): 280 s on one H100.", "HISS relaxation of the perfect supercell, and band edges in the primitive cell, in our DFT code (168 atoms): 37 s on one H200.", "r²SCAN in our DFT code: both charges' relaxations, the points of both curves, and the searches for lower electronic states (169 atoms): 730 s on 32 vCPUs (AMD EPYC 9755).", "r²SCAN relaxation of the perfect supercell, and band edges in the primitive cell, in our DFT code (168 atoms): 12 s on 32 vCPUs (AMD EPYC)."]}